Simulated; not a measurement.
{"formula": "La2Cu2GeSi", "space_group": "P-6m2", "property": "surface energy and work function", "of": {"face": "(1 0 -1 2)", "terminations": ["CuGe, with 2 La at 0.46 Å beneath it as cut", "CuSi, with 2 La at 0.46 Å beneath it as cut"]}, "method": {"name": "r²SCAN on a slab", "program": "dft", "known_error": "In our r²SCAN tests, work functions were 0.2 eV too low on average and up to 0.7 (37 faces of 16 crystals), and five elements' mean surface energies within 21% of measurement; compounds' are untested."}, "notes": ["The surface stress is rough: in our test on one face of a metal, it went from 0.8 to 1.9 N/m with the mesh and the thickness.", "The slab's two sides differ, so its energy and stress are their means, and any pair of numbers is in the order of the terminations.", "The slab is bare and stoichiometric. A learned potential (PET-OMat) chose its cut and starting positions, from which r²SCAN relaxed it, with its middle held. A reconstruction may have been missed, and no other thickness was tried."], "values": {"mean_surface_energy_J_per_m2": 1.07, "work_function_eV": [3.34, 3.33], "mean_tensile_surface_stress_averaged_over_directions_N_per_m": 0.7, "outer_atoms_move_out_from_slab_middle_A": [{"Cu": -0.28, "Ge": -0.22}, {"Si": -0.29, "Cu": -0.18}]}, "structure": {"cell": {"a": 4.265, "c": 8.297}, "sites": [["La", "2g", 0, 0, 0.2489], ["Cu", "1c", "1/3", "2/3", 0], ["Cu", "1f", "2/3", "1/3", 0.5], ["Ge", "1d", "1/3", "2/3", 0.5], ["Si", "1e", "2/3", "1/3", 0]], "relaxed_in": "r²SCAN", "starting_structure": "a calculated one from the Open Quantum Materials Database", "slab": {"atoms": 30, "thickness_A": 13.8, "surface_cell": {"a": 4.27, "b": 11.11, "gamma": 90.0}}}, "ground_state": {"method": "r²SCAN", "program": "dft", "energy_above_hull_meV_per_atom": 2, "magnetic_order": "none"}, "notes_on_the_results": {"notes": ["The cut breaks 12.7 La–Cu (3.21 to 3.23 Å), 6.3 La–Ge (3.23 Å), 6.3 La–Si (3.21 Å), 2.1 Cu–Ge (2.46 Å) and 2.1 Cu–Si (2.46 Å) bonds per nm², for the two new faces together."]}, "run_times": {"this_property": ["The learned potential PET-OMat, first guess at the structure, which DFT may not use (6 atoms): 8 s on 4 vCPUs (Intel Xeon).", "The learned potential PET-OMat, screening and relaxations of candidate slabs, 3 runs (at most 112 atoms): from 31 s (1 face) to 5.0 min (13 faces) on 16 vCPUs (AMD EPYC), summing to 6.4 min.", "r²SCAN relaxation in a fixed cell, 5 runs (cell with vacuum): from 12 s (12 atoms, 81 k-points, 6 steps) to 2.3 min (30 atoms, 36 k-points, 6 steps) on 16 vCPUs, summing to 4.8 min.", "r²SCAN single point, 5 runs: from 19 s (12 atoms, 832 k-points) to 39 s (24 atoms, 104 k-points, cell with vacuum) on 16 vCPUs (AMD EPYC), summing to 2.6 min.", "r²SCAN single point, 4 runs: from 18 s (6 atoms, 1,352 k-points) to 1.8 min (6 atoms, 1,560 k-points) on 4 vCPUs (AMD EPYC), summing to 3.7 min.", "Together these used 3.9 vCPU-hours.", "These runs were for 5 cuts of its faces together."]}}